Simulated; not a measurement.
{"formula": "KHgCdCl5", "space_group": "C2/c", "property": "orbital make-up of the electronic states", "method": {"name": "r²SCAN+rVV10, with Löwdin's projections of the states", "program": "our DFT code", "known_error": "In our tests on 61 crystals, our DFT code and VASP agreed within 0.05 eV on a centre and 1 point on a share nine times in ten, but another choice of orbitals often changes a share by 10 to 60% of itself, and typically moves a centre by 0.1 eV, or by 0.3 for an early metal's d and 0.7 for a metal's p."}, "notes": ["Our DFT code projects the states on free atoms' orbitals, made orthogonal by Löwdin's method, and our own script averages over energy, so counts and shares are approximate.", "A shell's centre is the mean energy of the middle 80% of its filled states, over all its element's atoms, and its marks are the means around their 10% and 90% points. Its count includes its share of the bonds, so a formally empty shell has one too.", "In our tests against measurement (in arXiv:1505.05245 and arXiv:2007.11150), r²SCAN put the d states of Zn and Cd 1.6 to 3.2 eV too high.", "Energies are from the valence-band top, and states are counted down to −17 eV. A shell may have gaps between its marks, so its centre is a mean and needn't be a level. Weight in a distant band can pull a mark far out, and the centre too.", "The shares of the highest filled and the lowest empty state are means over any states that are degenerate with them. Those within 0.3 eV can differ, since a flatter band nearby can outweigh that state.", "These states are calculated without spin–orbit coupling, which would split Hg 5d.", "The remaining notes are on the crystal's structure and ground state.", "The gap of a halide in r²SCAN+rVV10 is typically 25 to 35% too narrow, by our tests."], "caution": "Some of these results are doubtful; see the notes after them.", "structure": {"cell": {"a": 8.585, "b": 11.863, "c": 9.423, "beta": 110.59}, "sites": [["K", "4e", 0, 0.3462, 0.25], ["Hg", "4e", 0, 0.6795, 0.25], ["Cd", "4a", 0, 0, 0], ["Cl", "4e", 0, 0.0817, 0.25], ["Cl", "8f", 0.1236, 0.2014, 0.599], ["Cl", "8f", 0.185, 0.4409, 0.9628]], "relaxed_in": "r²SCAN+rVV10", "starting_structure": "a calculated one from the Alexandria database"}, "values": {"filled_shells": {"K 3p": {"electrons_per_atom": 6.0, "centre_eV": -11.44, "lower_mark_eV": -11.5, "upper_mark_eV": -11.4}, "Hg 5d": {"electrons_per_atom": 10.0, "centre_eV": -5.15, "lower_mark_eV": -5.5, "upper_mark_eV": -2.9}, "Cd 4d": {"electrons_per_atom": 10.0, "centre_eV": -6.57, "lower_mark_eV": -6.8, "upper_mark_eV": -6.0}, "Cl 3p": {"electrons_per_atom": 5.7, "centre_eV": -1.4, "lower_mark_eV": -3.8, "upper_mark_eV": -0.4}}, "shares_within_0.3_eV_of_the_valence_band_top_percent": {"Cl 3p": 90, "Hg 5d": 6, "Cd 4d": 3, "the rest": 1}, "shares_within_0.3_eV_of_the_conduction_band_bottom_percent": {"Cl 3p": 23, "the rest": 77}, "shares_of_the_highest_filled_state_percent": {"Cl 3p": 88, "Hg 5d": 6, "Cd 4d": 4, "the rest": 1}, "shares_of_the_lowest_empty_state_percent": {"Cl 3p": 19, "the rest": 81}}, "ground_state": {"method": "r²SCAN+rVV10", "program": "our DFT code", "energy_above_hull_meV_per_atom": 50, "magnetic_order": "none"}, "notes_on_the_results": {"notes": ["The highest energy at which K 3p holds most of the states is −11.38 eV, and the next band begins 4.35 eV above that.", "The rest of the states lies in shells that aren't named, such as most elements' outer s, or in no orbital, as between the atoms. At the conduction-band bottom it is so large that the named shells are a poor description. Most metals' empty p shells aren't projected on, so their neighbours' counts and shares take in part of that weight."]}, "run_times": {"this_property": ["Our DFT code, r²SCAN+rVV10 single point with density of states (16 atoms, 48 k-points, 567-point k-mesh for the density of states): 61 s on 16 vCPUs (Intel Xeon)."]}}